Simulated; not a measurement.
{"formula": "Ca2RhPd3Ge4", "space_group": "P-4m2", "property": "optical response and colour of a metal", "method": {"name": "r²SCAN", "program": "dft", "known_error": "In our tests on 21 metals, its reflectance near 633 nm missed the measured one by 4 percentage points in the median, but by 19 to 28 in copper, TiN and AuAl₂, and in an earlier test by 38 in VN."}, "notes": ["The spectrum is that of independent particles, without local fields or spin–orbit coupling. The free electrons' damping isn't calculated, but taken as 0.1 eV. The transitions between bands are smeared by 0.1 eV, and their lifetimes, which would smooth peaks and dips, are left out.", "A reflectance is a flat surface's at normal incidence, and the colour is that of its mirror reflection in daylight. They and ε are means over polarisations. The film is free-standing and has that mean ε, and the sunlight is AM1.5G. The sphere is far smaller than the wavelength, and a value for a range is a mean over photon energy.", "The lowest plasmon is taken as the first energy at which ε₁ rises through zero with an ε₂ under 2, or under 5 if that zero is sharp. The strongest peak of energy loss can lie far higher. Over 8 eV ε₁ often grazes zero, so the plasmon can be many eV wide, and another zero could have counted. Its energy hasn't been tested against measurement."], "structure": {"cell": {"a": 4.153, "c": 10.658}, "sites": [["Ca", "2g", 0, 0.5, 0.2524], ["Rh", "1a", 0, 0, 0], ["Pd", "1b", 0.5, 0.5, 0], ["Pd", "2g", 0, 0.5, 0.6382], ["Ge", "1c", 0.5, 0.5, 0.5], ["Ge", "1d", 0, 0, 0.5], ["Ge", "2g", 0, 0.5, 0.8709]], "relaxed_in": "r²SCAN", "starting_structure": "a calculated one from the Alexandria database"}, "values": {"unscreened_plasma_energy_of_free_electrons_eV": 4.53, "least_unscreened_plasma_energy_over_polarisations_eV": 2.31, "polarisation_of_plasmon_and_onset": "across c", "lowest_plasmon_eV": 13.95, "interband_onset_eV": null, "reflectance_percent": {"450 nm": 50, "550 nm": 64, "633 nm": 65, "650 nm": 64}, "permittivity_at_633_nm": {"ε1": -9.9, "ε2": 16}, "interband_ε2": {"0.5 eV": 49, "0.75 eV": 53, "1 eV": 39, "1.25 eV": 33, "1.5 eV": 22, "2 eV": 15, "3 eV": 5.8, "5 eV": 6.7}, "plasmonic_quality_−ε1/ε2_at_633_nm": 0.61, "colour_CIELAB": {"L*": 83, "a*": -2, "b*": 12, "C*": 13}, "sunlight_absorbed_by_an_opaque_piece_percent": 35, "daylight_through_a_10_nm_film_percent": 35, "width_of_hyperbolic_range_eV": 0.0, "absorption_of_a_small_sphere_in_water_um2_per_um3": {"400 to 700 nm": 29, "700 to 1350 nm": 4.7}, "mean_interband_ε2_from_800_to_2500_nm": 39}, "ground_state": {"method": "r²SCAN", "program": "dft", "energy_above_hull_meV_per_atom": 40, "magnetic_order": "none"}, "notes_on_the_results": {"notes": ["The free electrons' plasma energy is 4.53 eV (5.3 across c and 2.3 along c). The plasmon is given for light polarised across c, where the crystal conducts best. That polarisation's ε₁ first rises through zero at 3.42 eV, but with an ε₂ of 5.9 that is too damped to count as a plasmon. The lowest zero that is sharp, or has little loss, is the plasmon at 13.95 eV.", "Up to 8 eV, the mean ε₂ of the transitions between bands has a local peak of 7.0 at 3.8 eV. For light polarised across c, the ε₂ of the transitions between bands is already over 1 at 0.3 eV, the lowest energy that is looked at, so no onset is given. A clear window, in which it stays under 1 just above the plasmon, is looked for only where the plasmon lies under 5 eV.", "At 633 nm, depending on the polarisation, it reflects 64% across c and 67% along c, a contrast of 3 points.", "Between 0.5 and 5 eV, a small sphere of it in water absorbs with its most prominent peak at 3.04 eV, where its cross-section for each volume is 50 μm² per μm³ and ε is −2.2 + 5.8i for the polarisation that absorbs most. The sphere's plasmon needs ε₁ near −3.5 and a small ε₂.", "From 5.17 eV to 7.01 eV, ε₁ is negative for one polarisation and positive for another, and that is the widest of several such stretches. But to count as hyperbolic it has to be larger in size than ε₂ in both, and no such range is 0.05 eV wide. Within that stretch it comes nearest at 5.92 eV, where ε is 0.64 + 5.6i across c and −2.2 + 6.2i along c."]}, "run_times": {"this_property": ["r²SCAN single point with independent-particle optics (10 atoms, 324 k-points, 162-point k-mesh for the optics, 161 bands, k·p interpolation between the k-points): 2.2 min on 4 vCPUs (AMD EPYC)."]}}